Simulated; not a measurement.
{"formula": "VCr2Ga", "space_group": "P4_2/mmc", "property": "electric field gradients and quadrupole couplings", "method": {"name": "r²SCAN", "program": "dft", "known_error": "In our tests on 74 crystals, none a known magnet or with a U, 83 quadrupole couplings lay typically 10% from the measured ones, but small ones can be far off, and in four salts with nearly degenerate d orbitals Fe's Mössbauer splittings were mostly 1.6 to 3 times too large."}, "notes": ["The gradients are for atoms at rest. Vzz is the tensor's principal value of largest size. A coupling is the size of eQVzz/h, for the isotope's tabulated quadrupole moment Q (Stone, IAEA, INDC(NDS)-0833, 2021).", "The gradients are those of the magnetic state, whose order, uneven filling of the orbitals or slight distortion can give a site a gradient or an asymmetry that the structure's symmetry forbids. Where it makes a site's atoms differ, the largest is given. An NQR line leaves out the hyperfine field of that order, which would split it.", "The remaining notes are on the crystal's structure and ground state.", "r²SCAN can give a metal moments that are too large, or that the real one lacks, and can choose the wrong order.", "r²SCAN's large moments on Cr made several metals' volumes over 5% too large in our tests."], "caution": "Some of these results are doubtful; see the notes after them.", "structure": {"cell": {"a": 4.857, "c": 4.779}, "sites": [["V", "2e", 0, 0, 0.25], ["Cr", "4k", 0.2502, 0.5, 0.5], ["Ga", "2c", 0, 0.5, 0]], "relaxed_in": "r²SCAN", "starting_structure": "a calculated one from the Open Quantum Materials Database"}, "values": {"sites": {"V": {"Vzz_1e21_V_per_m2": 1.32, "asymmetry": 0.78, "isotope": "51V", "quadrupole_coupling_size_MHz": 1.66, "highest_NQR_line_MHz": 0.333}, "Cr": {"Vzz_1e21_V_per_m2": -1.35, "asymmetry": 0.59, "isotope": "53Cr", "quadrupole_coupling_size_MHz": 4.89, "highest_NQR_line_MHz": 2.58}, "Ga": {"Vzz_1e21_V_per_m2": -2.71, "asymmetry": 0.93, "Vzz_axis": "at 83° to its shortest bond (to Cr)", "isotope": "69Ga", "quadrupole_coupling_size_MHz": 11.2, "highest_NQR_line_MHz": 6.36}}}, "ground_state": {"method": "r²SCAN", "program": "dft", "energy_above_hull_meV_per_atom": null, "magnetic_order": "antiferromagnetic"}, "notes_on_the_results": {"notes": ["By Löwdin's projections, Ga's p orbital along the axis of Vzz holds 0.97 electrons, and the two across it 0.96 each on average. These counts move charge from anions to cations, so they compare only between sites with like neighbours, and to about 0.03 electron. In our tests an imbalance of under 0.2 electron followed the gradient poorly.", "At V and Cr, a coarser mesh of k-points may change the gradient by up to a quarter, or by 0.04 × 10²¹ V/m² where it is small.", "Where the asymmetry is near 1, Vzz's sign and axis say little.", "The remaining notes are on the crystal's structure and ground state.", "In its magnetic order, a distortion strains the crystal by up to 0.9% and shifts atoms by up to 0.05 Å, which is averaged out in the structure that is given."]}, "run_times": {"this_property": ["r²SCAN single point with electric field gradients (8 atoms, 3,456 k-points, spin-polarised): 3.5 min on 16 vCPUs (Intel Xeon).", "r²SCAN single point with electric field gradients (8 atoms, 1,694 k-points, spin-polarised): 6.6 min on 4 vCPUs (Intel Xeon).", "r²SCAN single point (8 atoms, 768 k-points, spin-polarised): 5.7 min on 4 vCPUs (Intel Xeon).", "Together these used 1.8 vCPU-hours."]}}